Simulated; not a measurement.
{"formula": "CaAg8Te6", "space_group": "R-3", "property": "relaxed structure and formation energy", "method": {"name": "r²SCAN+rVV10", "program": "dft"}, "notes": ["A learned potential took the relaxation's first steps, and DFT finished it. No distortion of lower symmetry was looked for, except any that an order of spins or orbitals brings, so the crystal may be unstable against one.", "The values with spin–orbit coupling rest on a further run, with no atom moved. All the others leave it out.", "The hull is built from a list of measured and predicted phases of these elements, in the same method. Most of those were relaxed by a learned potential and then loosely by DFT, which in a few left the potential's cell as it was.", "In our tests the cohesive energies of 22 transition metals missed by 0.4 eV per atom on average, and a compound carries its elements' errors in proportion.", "The states at the Fermi level are averaged over about 0.1 eV.", "A label such as Ag1 counts that element's sites, in the structure's order.", "The formation energy is relative to fcc Ag, fcc Ca and trigonal Te.", "Our list of phases has no other structure of this formula, so none was compared."], "values": {"formation_energy_eV_per_atom": -0.262, "energy_above_hull_meV_per_atom": 60, "cohesive_energy_eV_per_atom": 3.1, "band_gap_eV": 0.0, "states_at_fermi_level_per_eV_per_atom": 0.5, "unenhanced_sommerfeld_coefficient_mJ_per_K2_per_mol_of_atoms": 1.18, "density_g_per_cm3": 7.3, "volume_Å3_per_atom": 25.32, "magnetic_order": "none", "formation_energy_with_spin_orbit_eV_per_atom": -0.263, "band_gap_with_spin_orbit_eV": 0.0, "states_at_fermi_level_with_spin_orbit_per_eV_per_atom": 0.47, "dimensions_of_bonding": 3, "is_polar": false, "nearest_neighbours_Å": {"Ag–Te": 2.78, "Ca–Te": 3.12}, "neighbours": {"Ag1": "3 Te at 2.78 Å and 4 Ag (3 at 2.94 and 1 at 2.95 Å)", "Ag2": "4 Te (3 at 2.81 to 2.88 and 1 at 3.49 Å), 7 Ag at 2.89 to 3.51 Å and 1 Ca at 3.63 Å", "Ca": "6 Te at 3.12 Å and 6 Ag at 3.63 Å [CaTe₆ octahedron, angles 83 to 97°]", "Te": "5 Ag (4 at 2.78 to 2.88 and 1 at 3.49 Å) and 1 Ca at 3.12 Å"}, "lowest_mixture_of_other_formulas": [{"formula": "Ag2Te", "space_group": "P2_1/c", "share_of_atoms": 0.8, "formation_energy_eV_per_atom": -0.081, "structure_is_from": "the Materials Project"}, {"formula": "CaTe", "space_group": "Fm-3m", "share_of_atoms": 0.133, "formation_energy_eV_per_atom": -1.927, "structure_is_from": "the Materials Project"}, {"formula": "Te", "share_of_atoms": 0.067}], "energy_above_that_mixture_meV_per_atom": 60}, "structure": {"cell": {"a": 7.667, "c": 22.385}, "sites": [["Ag", "6c", 0, 0, 0.4342], ["Ag", "18f", 0.0296, 0.2585, 0.1387], ["Ca", "3a", 0, 0, 0], ["Te", "18f", 0.0002, 0.2992, 0.2632]], "relaxed_in": "r²SCAN+rVV10", "before_relaxation": {"source": "a calculated one from the Alexandria database", "space_group": "R-3", "cell": {"a": 7.788, "c": 22.608}, "sites": [["Ag", "6c", 0, 0, 0.4323], ["Ag", "18f", 0.0284, 0.2595, 0.1377], ["Ca", "3a", 0, 0, 0], ["Te", "18f", 0.0002, 0.3005, 0.2627]]}}, "notes_on_the_results": {"notes": ["Through its 3 Te, Ag1 shares edges with 3 Ag, and corners with 6 Ag (Ag–Te–Ag 78 to 127°) and 3 Ca. Through its 4 Te, Ag2 shares edges with 4 Ag and 1 Ca, and corners with 8 Ag (Ag–Te–Ag 70 to 127°) and 2 Ca. Through its 6 Te, Ca shares edges with 6 Ag, and corners with 18 Ag.", "The relaxed crystal is itself among the listed phases, one from Alexandria.", "No lower state came from starting with parallel or opposed spins.", "Its Fermi level lies about 0.6 eV below a gap of about 0.9 eV, with 2 holes between them for every 15 atoms."], "on_the_method": {"known_error": "On compounds with a large volume per atom in our tests, it missed measured formation enthalpies by 0.06 eV per atom and volumes by 1.7% on average. Its competing phases and elements may have used any of our builds. Put on one zero, their energies agreed within 0.13 meV per atom in nine of ten, but about one magnetic run in fifty ended in another state."}}, "run_times": {"relaxation_and_ground_state": ["The learned potential PET-MAD, first guess at the structure, which DFT may not use (15 atoms): 14 s on 4 vCPUs (Intel Xeon).", "r²SCAN+rVV10 single point (15 atoms, 25 k-points, spin-polarised): 18 s on 4 vCPUs (AMD EPYC).", "r²SCAN+rVV10 single point, 10 runs: from 4 s (15 atoms, 98 k-points, light settings) to 31 s (15 atoms, 98 k-points, spin-polarised, light settings) on 16 vCPUs (AMD EPYC), summing to 2.6 min.", "r²SCAN+rVV10 relaxation (15 atoms, 100 k-points, 6 steps): 12 s on 16 vCPUs (AMD EPYC).", "r²SCAN+rVV10 single point with band energies (15 atoms, 5×5×5 k-mesh, bands at 112 k-points): 26 s on 16 vCPUs (AMD EPYC).", "r²SCAN+rVV10 single point with density of states (15 atoms, 4×4×4 k-mesh, 8×8×8 k-mesh for the density of states): 16 s on 16 vCPUs (AMD EPYC).", "r²SCAN+rVV10+SOC single point with density of states (15 atoms, 4×4×4 k-mesh, 8×8×8 k-mesh for the density of states): 51 s on 16 vCPUs (AMD EPYC).", "Together these used 71 vCPU-minutes."]}}